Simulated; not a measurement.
{"formula": "SrTi2O5", "space_group": "C2", "property": "band gap under pressure", "method": {"name": "r²SCAN, from cells of slightly less and more volume with the shape and atoms relaxed, at 0 K", "program": "dft", "known_error": "In our tests of r²SCAN on nine mostly stiff crystals without moments, the gap's dE/d ln V was on average 1.0 eV from the measured one and its dE/dP 7 meV per GPa, though a soft crystal's error per GPa can be many times that."}, "notes": ["The remaining notes are on the crystal's structure and ground state.", "The gap in r²SCAN is typically 20 to 30% too narrow, by our tests."], "structure": {"cell": {"a": 16.694, "b": 3.867, "c": 9.293, "beta": 102.14}, "sites": [["Sr", "2a", 0, 0, 0], ["Sr", "4c", 0.1409, 0.0014, 0.5013], ["Ti", "4c", 0.0384, 0.5237, 0.7088], ["Ti", "4c", 0.162, 0.4955, 0.1957], ["Ti", "4c", 0.2068, 0.4926, 0.8715], ["O", "2b", 0, 0.4898, 0.5], ["O", "4c", 0.0356, 0.9899, 0.7093], ["O", "4c", 0.0512, 0.4913, 0.1911], ["O", "4c", 0.1095, 0.4956, 0.9291], ["O", "4c", 0.154, 0.4966, 0.6804], ["O", "4c", 0.1725, 0.9949, 0.1638], ["O", "4c", 0.202, 0.498, 0.3851], ["O", "4c", 0.2356, 0.9942, 0.8964]], "relaxed_in": "r²SCAN", "starting_structure": "a guess, made by putting other elements into another crystal's structure, and relaxing or resizing it with learned potentials"}, "values": {"gap_slope_with_pressure_meV_per_GPa": -13.7, "gap_slope_with_log_volume_eV": 1.82, "least_direct_gap_slope_with_log_volume_eV": 1.92, "hydrostatic_bulk_modulus_GPa": 133}, "ground_state": {"method": "r²SCAN", "program": "dft", "energy_above_hull_meV_per_atom": 11, "band_gap_eV": 2.45, "magnetic_order": "none"}, "notes_on_the_results": {"notes": ["With 2% less and more volume (steps of 0.02 in ln V), and the shape and atoms relaxed, the pressure changes by +2.77 and −2.53 GPa, which is a bulk modulus of 133 GPa. Each 1% of volume changes a by 0.26%, b by 0.17% and c by 0.54%, and the angles too.", "The r²SCAN gap changes by −37 meV when squeezed and by +36 meV when stretched, so dE/d ln V is 1.82 eV and dE/dP is −13.7 meV per GPa.", "The least direct gap changes by −39 meV when squeezed and by +38 meV when stretched, so its dE/d ln V is 1.92 eV and its dE/dP is −14.5 meV per GPa."]}, "run_times": {"this_property": ["r²SCAN relaxation in a fixed cell, 9 runs (24 atoms, 144 k-points): from 31 s (4 steps) to 60 s (7 steps) on 16 vCPUs, summing to 6.7 min.", "r²SCAN single point with band energies, 3 runs (24 atoms, 36 k-points): from 13 s (bands at 38 k-points) to 22 s (bands at 50 k-points) on 16 vCPUs (AMD EPYC), summing to 50 s.", "Together these used 2.0 vCPU-hours."]}}